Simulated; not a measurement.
{"formula": "Fr2VS2", "space_group": "Ibam", "property": "electric field gradients and quadrupole couplings", "method": {"name": "r²SCAN+rVV10", "program": "dft", "known_error": "In our tests on 74 crystals, none a known magnet or with a U, 83 quadrupole couplings lay typically 10% from the measured ones, but small ones can be far off, and in four salts with nearly degenerate d orbitals Fe's Mössbauer splittings were mostly 1.6 to 3 times too large."}, "notes": ["The gradients are for atoms at rest. Vzz is the tensor's principal value of largest size. A coupling is the size of eQVzz/h, for the isotope's tabulated quadrupole moment Q (Stone, IAEA, INDC(NDS)-0833, 2021).", "We haven't compared a gradient at Fr with measurement, so the known error doesn't cover it.", "The gradients are those of the magnetic state, whose order, uneven filling of the orbitals or slight distortion can give a site a gradient or an asymmetry that the structure's symmetry forbids. Where it makes a site's atoms differ, the largest is given. An NQR line leaves out the hyperfine field of that order, which would split it.", "The values leave out spin–orbit coupling.", "The remaining notes are on the crystal's structure and ground state.", "Nearly all the compounds of Fr from which the hull is built are copies of like elements' compounds, so a missing competing phase is likelier than usual.", "Without a U, the gap in r²SCAN+rVV10 of a compound with moments on an open d shell can be several times too narrow.", "r²SCAN+rVV10 can choose the wrong magnetic order, or give one to a crystal that really has none."], "structure": {"cell": {"a": 7.368, "b": 14.013, "c": 6.448}, "sites": [["Fr", "8j", 0.1594, 0.347, 0], ["V", "4a", 0, 0, 0.25], ["S", "8j", 0.1685, 0.0907, 0]], "relaxed_in": "r²SCAN+rVV10", "starting_structure": "a guess, made by putting other elements into another crystal's structure, with its cell estimated from like compounds, by learned potentials and a fit to DFT's volumes"}, "values": {"sites": {"Fr": {"Vzz_1e21_V_per_m2": -12.8, "asymmetry": 0.21}, "V": {"Vzz_1e21_V_per_m2": 3.35, "asymmetry": 0.17, "Vzz_axis": "along c", "isotope": "51V", "quadrupole_coupling_size_MHz": 4.21, "highest_NQR_line_MHz": 0.899}, "S": {"Vzz_1e21_V_per_m2": 0.34, "asymmetry": 0.57, "isotope": "33S", "quadrupole_coupling_size_MHz": 0.576, "highest_NQR_line_MHz": 0.303}}}, "ground_state": {"method": "r²SCAN+rVV10", "program": "dft", "energy_above_hull_meV_per_atom": 88, "magnetic_order": "antiferromagnetic"}, "notes_on_the_results": {"notes": ["By Löwdin's projections, V's d orbitals hold 3.85 electrons, and dxy + dx²−y² − (dxz + dyz)/2 − dz² is +0.62, with z along the axis of Vzz. These counts move charge from anions to cations, so they compare only between sites with like neighbours, and to about 0.03 electron. A positive imbalance makes Vzz more positive, but uneven p orbitals, which aren't counted, often outweigh it."]}, "run_times": {"this_property": ["r²SCAN+rVV10 single point with electric field gradients (20 atoms, 72 k-points, spin-polarised): 98 s on 16 vCPUs (Intel Xeon).", "r²SCAN+rVV10 single point (20 atoms, 72 k-points, spin-polarised): 2.5 min on 16 vCPUs (Intel Xeon).", "Together these used 66 vCPU-minutes."]}}